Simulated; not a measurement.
{"formula": "V4GaAl4", "space_group": "I4/mmm", "property": "optical response and colour of a metal", "method": {"name": "r²SCAN", "program": "dft", "known_error": "In our tests on 21 metals, its reflectance near 633 nm missed the measured one by 4 percentage points in the median, but by 19 to 28 in copper, TiN and AuAl₂, and in an earlier test by 38 in VN."}, "notes": ["The spectrum is that of independent particles, without local fields or spin–orbit coupling. The free electrons' damping isn't calculated, but taken as 0.1 eV. The transitions between bands are smeared by 0.1 eV, and their lifetimes, which would smooth peaks and dips, are left out.", "A reflectance is a flat surface's at normal incidence, and the colour is that of its mirror reflection in daylight. They and ε are means over polarisations. The film is free-standing and has that mean ε, and the sunlight is AM1.5G. The sphere is far smaller than the wavelength, and a value for a range is a mean over photon energy. The dip is the lowest clear local minimum from 390 to 750 nm, and its place is only rough.", "These are the figures of the magnetic order that is given, and can change much with that order. The plasma energy and colour can be far off if the moments are false.", "The lowest plasmon is taken as the first energy at which ε₁ rises through zero with an ε₂ under 2, or under 5 if that zero is sharp. The strongest peak of energy loss can lie far higher. Over 8 eV ε₁ often grazes zero, so the plasmon can be many eV wide, and another zero could have counted. Its energy hasn't been tested against measurement.", "The remaining notes are on the crystal's structure and ground state.", "r²SCAN's large moments on V made several metals' volumes over 5% too large in our tests."], "caution": "The crystal's structure or ground state is in some doubt; see the notes after the results.", "values": {"unscreened_plasma_energy_of_free_electrons_eV": 2.91, "least_unscreened_plasma_energy_over_polarisations_eV": 2.52, "polarisation_of_plasmon_and_onset": "along c", "lowest_plasmon_eV": 17.36, "interband_onset_eV": null, "reflectance_percent": {"450 nm": 53, "550 nm": 56, "633 nm": 52, "650 nm": 51}, "permittivity_at_633_nm": {"ε1": 16, "ε2": 24}, "dip_in_reflectance": {"wavelength_nm": 670, "reflectance_percent": 50}, "interband_ε2": {"0.5 eV": 28, "0.75 eV": 26, "1 eV": 25, "1.25 eV": 22, "1.5 eV": 26, "2 eV": 25, "3 eV": 20, "5 eV": 11}, "colour_CIELAB": {"L*": 79, "a*": -2, "b*": 2, "C*": 3}, "sunlight_absorbed_by_an_opaque_piece_percent": 47, "daylight_through_a_10_nm_film_percent": 16, "width_of_hyperbolic_range_eV": 0.0, "absorption_of_a_small_sphere_in_water_um2_per_um3": {"400 to 700 nm": 9.8, "700 to 1350 nm": 3.8}, "mean_interband_ε2_from_800_to_2500_nm": 25}, "structure": {"cell": {"a": 8.51, "c": 3.649}, "sites": [["V", "8i", 0.3244, 0, 0], ["Ga", "2a", 0, 0, 0], ["Al", "8h", 0.3313, 0.3313, 0]], "relaxed_in": "r²SCAN", "starting_structure": "a calculated one from the Alexandria database"}, "ground_state": {"method": "r²SCAN", "program": "dft", "energy_above_hull_meV_per_atom": 105, "magnetic_order": "antiferromagnetic"}, "notes_on_the_results": {"notes": ["The free electrons' plasma energy is 2.91 eV (2.5 across c and 3.6 along c). The plasmon is given for light polarised along c, where the crystal conducts best. That polarisation's ε₁ first rises through zero at 0.81 eV, but with an ε₂ of 33 that is too damped to count as a plasmon. The lowest zero that is sharp, or has little loss, is the plasmon at 17.36 eV.", "Up to 8 eV, the mean ε₂ of the transitions between bands has local peaks of 26 at 1.5 eV and 28 at 2.2 eV. For light polarised along c, the ε₂ of the transitions between bands is already over 1 at 0.3 eV, the lowest energy that is looked at, so no onset is given. A clear window, in which it stays under 1 just above the plasmon, is looked for only where the plasmon lies under 5 eV.", "At 633 nm, depending on the polarisation, it reflects 53% across c and 49% along c, a contrast of 3 points by the unrounded values.", "The absorption of a small sphere of it in water has no strong, clear peak between 0.5 and 5 eV, but rises to 47 μm² per μm³ by 5 eV. The sphere's plasmon needs ε₁ near −3.5 and a small ε₂.", "From 0.38 eV to 0.81 eV, ε₁ is negative for one polarisation and positive for another, and that is the widest of several such stretches. But to count as hyperbolic it has to be larger in size than ε₂ in both, and no such range is 0.05 eV wide. Within that stretch it comes nearest at 0.49 eV, where ε is 11 + 26i across c and −22 + 54i along c.", "The remaining notes are on the crystal's structure and ground state.", "Only some starts reach its moments, and DFT often gives such a metal moments that the real one lacks, so this one's may not be real."]}, "run_times": {"this_property": ["r²SCAN single point with independent-particle optics (9 atoms, 648 k-points, 101 bands, k·p interpolation between the k-points, spin-polarised): 42 s on 16 vCPUs (AMD EPYC)."]}}